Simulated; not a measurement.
{"material": "GaN with Zn on 4.17% of the cation sites and O on 4.17% of the anion sites, stress-free", "series": ["Wurtzites with 2 Zn on cation sites and 2 O on anion sites, in a cell of 48 formula units, stress-free: the host changes", "GaN with 2 X on cation sites and 2 O on anion sites, in a cell of 48 formula units, stress-free: the element X changes", "GaN with n Zn on cation sites and n O on anion sites, in a cell of 48 formula units, stress-free: the number n changes"], "method": "Plane-wave PAW DFT in our DFT code, with static nuclei, in a neutral periodic cell of 48 formula units, Ga46Zn2N46O2. Structures were searched with the learned potential PET-MAD, which also proposed the steps, and relaxed on r²SCAN+rVV10's forces at the k-point (¼, ¼, ¼). Values in r²SCAN, PBEsol and LDA are each relaxed again in that functional, on its own lattice, and HSE06's are single points on the r²SCAN+rVV10 structures. Energies, gaps and charges are taken on four k-points that include Γ, after a search for lower electronic states, which also tries spin in the main method, and in the others if the gap is narrow. A gap is between the last filled and the first empty level there, a defect's included. The smooth cutoff is centred at 570 eV, or 510 eV in HSE06. The cell's size and c/a are free, and it keeps its hexagonal or cubic shape. The cations are in one fixed quasi-random arrangement. Coordinations are Hoppe's effective ones, with their weighted bond lengths. PET-MAD tried each compensating vacancy or guest anion on each site in turn, separately in each stress-free phase. The layered structure is the wurtzite's own cell, relaxed with each column's mean buckling held at zero, so it needn't be a minimum. Rock salt and zinc blende have a quasi-random arrangement of their own. Two cells' levels are lined up by the mean electrostatic potential at their N atoms. There is no vibrational, surface or interface energy.", "known_errors": ["The checks against measurements give mean differences, for r²SCAN+rVV10 unless another method is named. Our marks were set beforehand. A value's is in brackets, and changes between compositions or stresses have to be within 50% of their size, with 80% going the right way.", "The lattice constant a, against AlScN and GaScN films: 0.8% off on 13 values (mark 1%); the changes are 31% off; 9 of 9 go the right way. This met our marks.", "The ratio c/a, against AlScN, AlBN, GaScN and ZnMgO films: 0.9% off on 20 values (mark 1.5%); the changes are 33% off; 12 of 12 go the right way. This met our marks.", "The HSE06 gap, against AlScN, AlBN, AlYN and ZnMgO films: 12% off on 13 values (mark 10%); the changes are 39% off; 7 of 8 go the right way. This missed our marks.", "The dopant's share past which rock salt is lower than wurtzite, against where it first appears in films: 33% off on 4 values (mark 25%). This missed our marks. It's 49% against 35 to 40% in AlScN, 37% against 58% in ZnMgO, and 19% against 30% in AlCrN.", "Other dopants weren't checked, nor the effects of vacancies or strain.", "VASP's r²SCAN+rVV10 differs by 1% on 7 energies (of 339 meV per formula unit on average).", "In undoped crystals, on 33 energies (of 350 meV per formula unit on average), the differences from the RPA are 3% for r²SCAN+rVV10, 5% for r²SCAN, 9% for PBEsol, 6% for LDA and 4% for HSE06.", "A doped cell's stress-free phases are searched twice, the second time harder. So a lower form may remain.", "Another quasi-random arrangement of the dopants changed 36 energies between phases by 5% on average, and 27 meV per formula unit at most."], "energy_over_the_wurtzite_phase_meV_per_formula_unit": {"layered hexagonal (held flat)": {"r²SCAN+rVV10": 462.5, "r²SCAN": 468.0, "PBEsol": 442.3, "LDA": 460.1, "HSE06": 462.9, "methods_agree_on_the_sign": "yes"}, "rock salt": {"r²SCAN+rVV10": 847.3, "r²SCAN": 902.7, "PBEsol": 820.5, "LDA": 839.1, "HSE06": 912.5, "methods_agree_on_the_sign": "yes"}, "zinc blende": {"r²SCAN+rVV10": 13.3, "r²SCAN": 13.6, "PBEsol": 11.1, "LDA": 10.3, "HSE06": 18.6, "methods_agree_on_the_sign": "yes"}}, "lowest_of_these": {"r²SCAN+rVV10": "wurtzite", "r²SCAN": "wurtzite", "PBEsol": "wurtzite", "LDA": "wurtzite", "HSE06": "wurtzite"}, "changes": {"from": "GaN, stress-free", "the layered hexagonal (held flat) phase's energy over the wurtzite phase's, in meV per formula unit": {"r²SCAN+rVV10": -27.7, "r²SCAN": -27.4, "PBEsol": -25.8, "LDA": -26.9, "HSE06": -26.8, "methods_agree_on_the_sign": "yes"}, "the rock salt phase's energy over the wurtzite phase's, in meV per formula unit": {"r²SCAN+rVV10": -44.0, "r²SCAN": -44.4, "PBEsol": -40.0, "LDA": -41.5, "HSE06": -42.6, "methods_agree_on_the_sign": "yes"}, "the zinc blende phase's energy over the wurtzite phase's, in meV per formula unit": {"r²SCAN+rVV10": -0.4, "r²SCAN": -0.4, "PBEsol": -0.5, "LDA": -0.5, "HSE06": -0.3, "methods_agree_on_the_sign": "too close to tell"}, "the wurtzite phase's gap, in eV": {"r²SCAN+rVV10": -0.16, "r²SCAN": -0.15, "PBEsol": -0.15, "LDA": -0.17, "HSE06": -0.14, "methods_agree_on_the_sign": "yes"}, "the wurtzite phase's last filled and first empty levels, in eV": {"HSE06": [0.0, -0.15]}}, "phases": {"wurtzite": {"search": "PET-MAD relaxed 171 starts, of which 171 kept this phase, and r²SCAN+rVV10 refined 16.", "r²SCAN+rVV10": {"a_A": 3.18, "c_A": 5.177, "c_over_a": 1.628, "mean_u": 0.3766, "least_and_most_buckling_of_a_column_A": [0.62, 0.66], "volume_per_cation_site_A3": 22.67, "by_element": {"Ga": {"coordination": 4.0, "bond_A": 1.942, "bader_charge_e": 1.67}, "Zn": {"coordination": 3.8, "bond_A": 2.005, "bader_charge_e": 1.14}, "N": {"coordination": 4.0, "bond_A": 1.942, "bader_charge_e": -1.67}, "O": {"coordination": 3.8, "bond_A": 1.996, "bader_charge_e": -1.34}}}, "r²SCAN": {"a_A": 3.187, "c_A": 5.188}, "PBEsol": {"a_A": 3.185, "c_A": 5.189}, "LDA": {"a_A": 3.155, "c_A": 5.143}, "gap_eV": {"r²SCAN+rVV10": 2.21, "r²SCAN": 2.21, "PBEsol": 1.74, "LDA": 1.96, "HSE06": 3.12}, "lowest_sites_found": [{"what": "O", "bonded_sites": ["Ga", "Ga", "Ga", "Zn"], "nearest_dopant_A": 1.9}, {"what": "O", "bonded_sites": ["Ga", "Ga", "Ga", "Zn"], "nearest_dopant_A": 1.9}]}, "layered hexagonal (held flat)": {"r²SCAN+rVV10": {"a_A": 3.304, "c_A": 4.705, "c_over_a": 1.424, "mean_u": 0.5, "least_and_most_buckling_of_a_column_A": [0.0, 0.0], "volume_per_cation_site_A3": 22.24, "by_element": {"Ga": {"coordination": 3.5, "bond_A": 1.935, "bader_charge_e": 1.71}, "Zn": {"coordination": 3.4, "bond_A": 1.992, "bader_charge_e": 1.19}, "N": {"coordination": 3.5, "bond_A": 1.937, "bader_charge_e": -1.7}, "O": {"coordination": 3.1, "bond_A": 1.939, "bader_charge_e": -1.36}}}, "r²SCAN": {"a_A": 3.305, "c_A": 4.749}, "PBEsol": {"a_A": 3.31, "c_A": 4.725}, "LDA": {"a_A": 3.281, "c_A": 4.674}, "gap_eV": {"r²SCAN+rVV10": 1.83, "r²SCAN": 1.8, "PBEsol": 1.34, "LDA": 1.61, "HSE06": 2.68}, "last_filled_and_first_empty_levels'_shifts_from_the_wurtzite_phase_eV": {"HSE06": [0.45, 0.01]}}, "rock salt": {"search": "PET-MAD relaxed 171 starts, of which 171 kept this phase, and r²SCAN+rVV10 refined 6.", "r²SCAN+rVV10": {"a_A": 4.214, "volume_per_cation_site_A3": 18.71, "by_element": {"Ga": {"coordination": 6.0, "bond_A": 2.103, "bader_charge_e": 1.77}, "Zn": {"coordination": 6.0, "bond_A": 2.169, "bader_charge_e": 1.24}, "N": {"coordination": 6.0, "bond_A": 2.103, "bader_charge_e": -1.76}, "O": {"coordination": 5.9, "bond_A": 2.156, "bader_charge_e": -1.39}}}, "r²SCAN": {"a_A": 4.223}, "PBEsol": {"a_A": 4.224}, "LDA": {"a_A": 4.186}, "gap_eV": {"r²SCAN+rVV10": 1.19, "r²SCAN": 1.16, "PBEsol": 0.57, "LDA": 0.6, "HSE06": 1.96}, "last_filled_and_first_empty_levels'_shifts_from_the_wurtzite_phase_eV": {"HSE06": [0.16, -1.0]}, "lowest_sites_found": [{"what": "O", "bonded_sites": ["Ga", "Ga", "Ga", "Ga", "Ga", "Zn"], "nearest_dopant_A": 2.1}, {"what": "O", "bonded_sites": ["Ga", "Ga", "Ga", "Ga", "Ga", "Zn"], "nearest_dopant_A": 2.1}]}, "zinc blende": {"search": "PET-MAD relaxed 171 starts, of which 171 kept this phase, and r²SCAN+rVV10 refined 15.", "r²SCAN+rVV10": {"a_A": 4.493, "volume_per_cation_site_A3": 22.67, "by_element": {"Ga": {"coordination": 4.0, "bond_A": 1.942, "bader_charge_e": 1.66}, "Zn": {"coordination": 3.8, "bond_A": 2.005, "bader_charge_e": 1.12}, "N": {"coordination": 4.0, "bond_A": 1.942, "bader_charge_e": -1.65}, "O": {"coordination": 3.8, "bond_A": 1.996, "bader_charge_e": -1.33}}}, "r²SCAN": {"a_A": 4.503}, "PBEsol": {"a_A": 4.502}, "LDA": {"a_A": 4.46}, "gap_eV": {"r²SCAN+rVV10": 1.99, "r²SCAN": 1.99, "PBEsol": 1.53, "LDA": 1.75, "HSE06": 2.89}, "last_filled_and_first_empty_levels'_shifts_from_the_wurtzite_phase_eV": {"HSE06": [0.05, -0.18]}, "lowest_sites_found": [{"what": "O", "bonded_sites": ["Ga", "Ga", "Ga", "Zn"], "nearest_dopant_A": 1.9}, {"what": "O", "bonded_sites": ["Ga", "Ga", "Ga", "Zn"], "nearest_dopant_A": 1.9}]}}, "r²SCAN+rVV10_structure_of_the_wurtzite_phase": {"cell_A": [[9.539, 0.0, 0.0], [0.0, 11.015, 0.0], [0.0, 0.0, 10.355]], "fractional_positions": {"Ga": "0.0010 0.0006 0.9997; 0.1668 0.2504 0.9995; 0.0009 0.1670 0.2502; 0.1669 0.4168 0.2498; 0.0021 0.9992 0.4997; 0.1681 0.2505 0.4993; 0.0006 0.1668 0.7492; 0.1670 0.4166 0.7494; 0.9998 0.4991 0.9995; 0.1675 0.7499 0.0000; 0.0050 0.6641 0.2517; 0.1668 0.9162 0.2511; 0.9991 0.4994 0.4999; 0.1661 0.7509 0.5001; 0.0007 0.6663 0.7500; 0.1680 0.9169 0.7503; 0.3332 0.0006 0.9998; 0.4999 0.2504 0.9998; 0.3331 0.1682 0.2510; 0.5015 0.4166 0.2494; 0.4986 0.2509 0.4996; 0.3335 0.1659 0.7501; 0.4998 0.4166 0.7497; 0.3337 0.4999 0.9999; 0.4995 0.7501 0.0012; 0.3340 0.6671 0.2493; 0.4988 0.9161 0.2442; 0.3337 0.5000 0.4991; 0.5015 0.7448 0.5019; 0.3329 0.6667 0.7498; 0.4984 0.9175 0.7512; 0.6663 0.0004 0.9998; 0.8338 0.2497 0.9998; 0.6663 0.1675 0.2494; 0.8319 0.4159 0.2497; 0.6708 0.0018 0.5012; 0.8336 0.2495 0.4997; 0.6661 0.1671 0.7496; 0.8333 0.4162 0.7498; 0.6669 0.4986 0.0007; 0.8337 0.7501 0.9939; 0.8348 0.9215 0.2515; 0.6675 0.5006 0.5004; 0.8330 0.7492 0.5015; 0.6667 0.6665 0.7500; 0.8339 0.9171 0.7501", "Zn": "0.3243 0.0050 0.5036; 0.6585 0.6614 0.2535", "N": "0.0004 0.9999 0.1877; 0.1659 0.2508 0.1875; 0.0002 0.1663 0.4384; 0.1659 0.4182 0.4380; 0.0001 0.9998 0.6884; 0.1669 0.2502 0.6880; 0.0002 0.1666 0.9377; 0.1667 0.4171 0.9379; 0.9987 0.5005 0.1879; 0.1657 0.7496 0.1878; 0.9984 0.6661 0.4377; 0.1618 0.9130 0.4359; 0.9999 0.5000 0.6882; 0.1664 0.7498 0.6886; 0.0000 0.6664 0.9394; 0.1664 0.9162 0.9395; 0.3329 0.0011 0.1897; 0.5002 0.2493 0.1875; 0.3341 0.1725 0.4359; 0.5011 0.4180 0.4381; 0.3340 0.9997 0.6946; 0.5001 0.2501 0.6882; 0.3332 0.1673 0.9391; 0.4997 0.4167 0.9375; 0.3335 0.5000 0.1883; 0.4954 0.7531 0.1872; 0.3336 0.6682 0.4382; 0.3335 0.5003 0.6876; 0.4999 0.7511 0.6888; 0.3334 0.6665 0.9378; 0.5007 0.9168 0.9396; 0.6671 0.9988 0.1893; 0.8342 0.2484 0.1882; 0.6655 0.1656 0.4379; 0.8330 0.4157 0.4383; 0.6663 0.9993 0.6875; 0.8332 0.2494 0.6879; 0.6668 0.1664 0.9381; 0.8339 0.4160 0.9376; 0.6679 0.4945 0.1856; 0.6682 0.6674 0.4445; 0.8325 0.9156 0.4376; 0.6669 0.4998 0.6895; 0.8342 0.7504 0.6903; 0.6669 0.6667 0.9399; 0.8333 0.9170 0.9395", "O": "0.5091 0.9121 0.4350; 0.8429 0.7551 0.1845"}}, "run_times": ["one phase's search with PET-MAD, and its r²SCAN+rVV10 relaxations in our DFT code, 6 runs (96 atoms): 520 to 2,788 s each on 8 vCPUs (AMD EPYC, Intel Xeon).", "one route's r²SCAN+rVV10 relaxations and elastic bands in our DFT code, with starts and steps from PET-MAD (96 atoms): 525 s on 8 vCPUs (AMD EPYC).", "r²SCAN+rVV10 single points in our DFT code, with a search for lower electronic states and Bader charges (96 atoms): 741 s on 8 vCPUs (Intel Xeon).", "the phases, bands and saddle relaxed again in r²SCAN, in our DFT code, with steps from PET-MAD (96 atoms): 902 s on 8 vCPUs (Intel Xeon).", "r²SCAN single points in our DFT code, with a search for lower electronic states (96 atoms): 176 s on 8 vCPUs (Intel Xeon).", "the phases, bands and saddle relaxed again in PBEsol, in our DFT code, with steps from PET-MAD (96 atoms): 1,931 s on 8 vCPUs (Intel Xeon).", "PBEsol single points in our DFT code, with a search for lower electronic states (96 atoms): 292 s on 8 vCPUs (Intel Xeon).", "the phases, bands and saddle relaxed again in LDA, in our DFT code, with steps from PET-MAD (96 atoms): 571 s on 8 vCPUs (Intel Xeon).", "LDA single points in our DFT code, with a search for lower electronic states (96 atoms): 287 s on 8 vCPUs (Intel Xeon).", "HSE06 single points in our DFT code, with a search for lower electronic states (96 atoms): 58 s on one H100."]}